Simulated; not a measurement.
{"formula": "Fe2Rh3Pt3", "space_group": "Pmmm", "property": "Bader charges", "method": {"name": "r²SCAN, with Bader's analysis of the density", "program": "our DFT code", "known_error": "In our tests on over 100 crystals, our DFT code's and VASP's mean charges of an element differed by 0.01 e in the median, and by about 0.3 e at most, in perchlorates, where our DFT code's match a calculation with all the electrons."}, "notes": ["Sites are numbered by element in the order of the structure's list, and are given only where an element's atoms differ by 0.05 e or more.", "A Bader charge is not an oxidation state: in a salt it's usually smaller, and in an alloy it also counts how the atoms share the space.", "Our own script averages the atoms' charges, and gives any maximum of the density on a bond between two like atoms of a non-metal or metalloid to those atoms.", "Electrons between the atoms, as in an electride, count as an atom's unless the density has a maximum there.", "The values leave out spin–orbit coupling.", "The remaining notes are on the crystal's structure and ground state.", "r²SCAN can give a metal moments that are too large, or that the real one lacks, and can choose the wrong order."], "values": {"mean_charges_e": {"Fe": 0.93, "Rh": -0.11, "Pt": -0.51}, "charges_of_unlike_sites_e": {"Rh1": -0.15, "Rh2": -0.04, "Rh3": -0.14, "Pt1": -0.46, "Pt2": -0.53}, "mean_basin_volumes_Å3": {"Fe": 9.7, "Rh": 14.4, "Pt": 16.6}}, "structure": {"cell": {"a": 3.833, "b": 3.856, "c": 7.612}, "sites": [["Fe", "2q", 0, 0, 0.2461], ["Rh", "1b", 0.5, 0, 0], ["Rh", "1d", 0.5, 0, 0.5], ["Rh", "1e", 0, 0.5, 0], ["Pt", "1g", 0, 0.5, 0.5], ["Pt", "2t", 0.5, 0.5, 0.2478]], "relaxed_in": "r²SCAN", "starting_structure": "a calculated one from the Alexandria database"}, "ground_state": {"method": "r²SCAN", "program": "our DFT code", "energy_above_hull_meV_per_atom": 0, "magnetic_order": "ferromagnetic"}, "run_times": {"this_property": ["Our DFT code, r²SCAN single point with Bader charges (8 atoms, 800 k-points, spin-polarised): 48 s on 16 vCPUs (AMD EPYC)."]}}